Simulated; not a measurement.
{"formula": "Rb3PmSb2Te6", "space_group": "C2/m", "property": "refractive index and optical absorption", "method": {"name": "r²SCAN+rVV10 by independent particles, moved to HSE06's gap, without excitons, local fields, phonons or spin–orbit coupling", "program": "our DFT code", "known_error": "We have no test with 4f electrons held in the core, and in our tests on 54 other crystals with direct gaps over 1.2 eV, it missed the refractive index measured below the gap by 3% on average."}, "notes": ["If p, d or f levels of Sb and Te form a band edge, spin–orbit coupling mixes them, which can brighten a weak or forbidden transition, though not one that parity forbids, and can shrink the spread between polarisations. The 4f electrons of Pm are held in the core, so every transition from or to them is missing, and the real crystal can absorb light below these onsets.", "Spin–orbit coupling, which is left out, may lower the onsets.", "The onsets share the error of HSE06's gap. In our tests on six semiconductors with 4f electrons in the core, HSE06's gap was narrower than the measured one, mostly an edge of absorption, by 0.35 eV on average and by up to 0.6.", "Coordinates of k are in the reciprocal axes of the conventional cell.", "The remaining notes are on the crystal's structure and ground state.", "Pm is calculated as trivalent, with its 4f electrons held in the core, so their moment and levels are left out. Its PAW file is pslibrary's, regenerated with an added f projector that was set by agreement with VASP.", "The ground state leaves out spin–orbit coupling, which may narrow its gap.", "The gap in r²SCAN+rVV10 is typically 20 to 30% too narrow, by our tests."], "structure": {"cell": {"a": 7.845, "b": 13.589, "c": 8.835, "beta": 107.24}, "sites": [["Rb", "2a", 0, 0, 0], ["Rb", "4g", 0, 0.3354, 0], ["Pm", "2d", 0, 0.5, 0.5], ["Sb", "4h", 0, 0.1669, 0.5], ["Te", "4i", 0.2266, 0, 0.7008], ["Te", "8j", 0.2375, 0.3298, 0.7017]], "relaxed_in": "r²SCAN+rVV10", "starting_structure": "a calculated one from the Alexandria database"}, "values": {"refractive_index_at_long_wavelengths": 3.13, "electronic_permittivity": 9.83, "refractive_index_at_589_nm": 4.93, "refractive_index_at_589_nm_by_polarisation": {"perpendicular to the ab plane": 3.43, "along a": 5.66, "along b": 5.7}, "birefringence_at_long_wavelengths": 0.439, "birefringence_at_589_nm": 2.268, "abbe_number": null, "onset_of_direct_absorption_at_1_per_μm_eV": 2.07, "onset_above_band_gap_eV": 0.12, "onset_of_direct_absorption_at_10_per_μm_eV": 2.13, "direct_absorption_at_589_nm_per_μm": 4.7, "efficiency_of_an_ideal_solar_cell_0.5_μm_thick_by_direct_absorption_percent": 19.8}, "ground_state": {"method": "r²SCAN+rVV10", "program": "our DFT code", "energy_above_hull_meV_per_atom": 5, "magnetic_order_without_4f_moments": "none"}, "notes_on_the_results": {"notes": ["Every transition is moved up by 0.24 eV, which makes the least direct gap 2.05 eV, as in HSE06. The band gap in HSE06 is 1.94 eV, and without phonons nothing is absorbed between the two.", "The transition across r²SCAN+rVV10's least direct gap, at the zone-boundary point k = (0, 0, 0.5), is forbidden or nearly so: its Kane energy 2|p|²/m is under 0.01 eV. The first transition at that point whose mean Kane energy is 1 eV or more lies 0.71 eV higher. But absorption is strong just above that gap, so the transition across the least direct gap doesn't describe the edge.", "Some polarisation reaches 1 per μm at 2.05 eV, and at 2.15 eV all of them do, a spread of 0.10 eV. The first polarisation lies at 7° from a and the last perpendicular to the ab plane, 85° apart.", "Up to 9 eV, the mean ε₂, smoothed by 0.1 eV, has peaks of 14 at 2.3 eV, 18 at 3.2 eV and 7.2 at 5.6 eV.", "Light of 589 nm lies above the direct gap, so the index there is the real part of a complex one, which we haven't tested and which can change fast with the wavelength. The mean index doesn't rise from 656 nm to 486, where it is 3.96 and 3.94, so it has no Abbe number.", "The mean indices, the absorption, its onsets and the efficiency are from n and k averaged over the three principal polarisations, whose permittivities are the eigenvalues of the complex tensor. The electronic permittivity is the mean of those eigenvalues in the static limit, and so needn't be the mean index squared. At 589 nm the three polarisations have indices of 3.43, 5.66 and 5.70, and coefficients 4πk/λ of 0.28, 9.8 and 4.2 per μm. The onsets that are given for single polarisations are for linear ones, which needn't be these. Where the polarisations differ much, a real film or powder can be far from their mean, depending on its grains' size and orientation.", "Sunlight (AM1.5G) offers 15.9 mA/cm² above the band gap of 1.94 eV, of which a film 500 nm thick on a mirror, with no reflection at its front, absorbs 13.2 by direct transitions. With only the radiative loss of a perfect absorber with that gap, a film's efficiency would be 19.8%."]}, "run_times": {"this_property": ["Our DFT code, HSE06 single point with band energies (12 atoms, 3×3×3 k-mesh, bands at 7 k-points): 6.3 min on 16 vCPUs (Intel Xeon).", "Our DFT code, r²SCAN+rVV10 single point with independent-particle optics (12 atoms, 36 k-points, 163 bands, k·p interpolation between the k-points): 99 s on 4 vCPUs (Intel Xeon).", "Our DFT code, r²SCAN+rVV10 single point with independent-particle optics (12 atoms, 36 k-points, 1 k-point for the optics, 31 empty bands): 50 s on 4 vCPUs (Intel Xeon).", "Together these used 1.9 vCPU-hours."]}}